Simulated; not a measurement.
{"formula": "NbNi2Ir", "space_group": "P4/mmm", "property": "orbital make-up of the electronic states", "method": {"name": "r²SCAN, with Löwdin's projections of the states", "program": "our DFT code", "known_error": "In our tests on 61 crystals, our DFT code and VASP agreed within 0.05 eV on a centre and 1 point on a share nine times in ten, but another choice of orbitals often changes a share by 10 to 60% of itself, and typically moves a centre by 0.1 eV, or by 0.3 for an early metal's d and 0.7 for a metal's p."}, "notes": ["Our DFT code projects the states on free atoms' orbitals, made orthogonal by Löwdin's method, and our own script averages over energy, so counts and shares are approximate.", "A shell's centre is the mean energy of the middle 80% of its filled states, over all its element's atoms, and its marks are the means around their 10% and 90% points. Its count includes its share of the bonds, so a formally empty shell has one too.", "Energies are from the Fermi level, and states are counted down to −12 eV, or −17 for Nb 4d. A shell may have gaps between its marks, so its centre is a mean and needn't be a level. Weight in a distant band can pull a mark far out, and the centre too.", "Densities of states are of both spins, and are converged to about 5%, except beside narrow peaks and in dips. Those at the Fermi level are averaged over about 0.1 eV, so beside a steep edge they take in its tail.", "The rest of the states lies in shells that aren't named, such as most elements' outer s, or in no orbital, as between the atoms. Most metals' empty p shells aren't projected on, so their neighbours' counts and shares take in part of that weight.", "These states are calculated without spin–orbit coupling, which would split Ir 5d."], "caution": "The crystal's structure or ground state is in some doubt; see the notes after the results.", "values": {"filled_shells": {"Nb 4d": {"electrons_per_atom": 4.2, "centre_eV": -4.07, "lower_mark_eV": -6.3, "upper_mark_eV": -1.6}, "Ni 3d": {"electrons_per_atom": 8.8, "centre_eV": -2.52, "lower_mark_eV": -4.5, "upper_mark_eV": -1.2}, "Ir 5d": {"electrons_per_atom": 8.0, "centre_eV": -4.01, "lower_mark_eV": -6.0, "upper_mark_eV": -1.4}}, "states_at_the_fermi_level_per_eV_per_atom": 0.33, "mean_states_per_eV_per_atom_in_ranges_from_the_fermi_level": {"−1.5 to 0 eV": 0.68, "−0.3 to 0 eV": 0.17, "0 to 0.3 eV": 1.09, "0 to 1.5 eV": 1.07}, "shares_at_the_fermi_level_percent": {"Nb 4d": 44, "Ni 3d": 38, "Ir 5d": 9, "the rest": 10}, "states_at_the_fermi_level_per_eV_per_atom_of_its_element": {"Nb 4d": 0.58, "Ni 3d": 0.25, "Ir 5d": 0.12}}, "structure": {"cell": {"a": 3.721, "c": 3.78}, "sites": [["Nb", "1a", 0, 0, 0], ["Ni", "2e", 0, 0.5, 0.5], ["Ir", "1c", 0.5, 0.5, 0]], "relaxed_in": "r²SCAN", "starting_structure": "a calculated one from the Alexandria database"}, "ground_state": {"method": "r²SCAN", "program": "our DFT code", "energy_above_hull_meV_per_atom": 39, "magnetic_order": "none"}, "notes_on_the_results": {"notes": ["Within 1.5 eV of the Fermi level the density of states, per eV and atom and averaged over about 0.1 eV, is highest (1.42) at the lower end of that range. Within 1.5 eV of the Fermi level it is lowest (0.16) at −0.20 eV.", "The remaining notes are on the crystal's structure and ground state.", "The crystal lies 39 meV per atom above another structure of this formula, one from OQMD in space group Cmcm."]}, "run_times": {"this_property": ["Our DFT code, r²SCAN single point with density of states (4 atoms, 900 k-points, 5,508-point k-mesh for the density of states): 30 s on 4 vCPUs (Intel Xeon)."]}}